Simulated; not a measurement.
{"formula": "Ti4NiZn5", "space_group": "P4/mmm", "property": "plasma frequency and Fermi velocity", "method": {"name": "r²SCAN", "program": "The DFT code and BoltzTraP2 26.3.1", "known_error": "In our tests on 28 metals, its plasma frequencies missed the measured ones by 13% in the median and were mostly too high, most of all in the magnets Fe and FeSn, at 1.7 and 2.6 times the measured."}, "notes": ["BoltzTraP2 interpolated the bands from 162 irreducible k-points. The sums over the Fermi surface are at 300 K, without spin–orbit coupling. The plasma frequency is Drude's, unscreened. All electrons are taken to have one mean free path λ, which isn't calculated. Correlations that make electrons heavier are left out.", "These are the figures of the magnetic order that is given, and can change much with that order.", "The remaining notes are on the crystal's structure and ground state.", "r²SCAN can give a metal moments that are too large, or that the real one lacks, and can choose the wrong order."], "caution": "The crystal's structure or ground state is in some doubt; see the notes after the results.", "structure": {"cell": {"a": 2.833, "c": 18.203}, "sites": [["Ti", "2g", 0, 0, 0.1835], ["Ti", "2g", 0, 0, 0.3946], ["Ni", "1a", 0, 0, 0], ["Zn", "1d", 0.5, 0.5, 0.5], ["Zn", "2h", 0.5, 0.5, 0.0789], ["Zn", "2h", 0.5, 0.5, 0.2891]], "relaxed_in": "r²SCAN", "starting_structure": "a calculated one from the Alexandria database"}, "values": {"plasma_frequency_eV": 4.15, "rms_fermi_velocity_1e5_m_per_s": 4.25, "resistivity_times_mean_free_path_1e-16_ohm_m2": 12.8, "lowest_plasma_frequency_eV": 2.94, "highest_plasma_frequency_eV": 4.63, "resistivity_times_mean_free_path_along_best_axis_1e-16_ohm_m2": 10.2, "resistivity_times_mean_free_path_along_worst_axis_1e-16_ohm_m2": 25.2, "spin_polarisation_of_current_percent": 3}, "ground_state": {"method": "r²SCAN", "program": "dft", "energy_above_hull_meV_per_atom": 64, "magnetic_order": "ferrimagnetic", "kind_of_order_is_decided_in_this_method": false}, "notes_on_the_results": {"notes": ["The plasma frequency is 4.63 eV in the ab plane and 2.94 along c, with a root mean square of 4.15.", "The resistivity times λ is 10.2 × 10⁻¹⁶ Ω m² in the ab plane and 25.2 along c, with a harmonic mean of 12.8.", "The mean plasma frequency is 2.98 eV for the spin of the positive moments and 2.88 eV for the spin of the negative moments, which add in squares. In these sums the two spins have 0.25 and 0.28 states per eV and atom, with root-mean-square velocities of 4.46 and 4.05 × 10⁵ m/s. With one relaxation time, the current's spin polarisation is 3%, in favour of the spin of the positive moments.", "The remaining notes are on the crystal's structure and ground state.", "The crystal's relaxation moved far from the starting structure.", "The magnetic order is undecided, since the lowest states are too close to rank with confidence. Its opposed Ti moments are equal, as in an antiferromagnet, and it counts as ferrimagnetic only because no symmetry relates their sites."]}, "run_times": {"this_property": ["r²SCAN single point with band energies, 3 runs (10 atoms, 576 k-points, spin-polarised): from 14 s (bands at 70 k-points) to 40 s (bands at 320 k-points) on 16 vCPUs (AMD EPYC), summing to 72 s.", "BoltzTraP2, band interpolation and Boltzmann transport, 2 runs (10 atoms): 6 s (14 bands, 70 irreducible k-points) and 6 s (16 bands, 162 irreducible k-points) on 4 vCPUs (AMD EPYC).", "Together these used 20 vCPU-minutes."]}}